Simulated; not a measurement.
{"formula": "YPt2Ga3", "space_group": "P6/mmm", "property": "electric field gradients and quadrupole couplings", "method": {"name": "r²SCAN", "program": "dft", "known_error": "These runs use's own PAW data, which differ from the ground state's."}, "notes": ["The gradients are for atoms at rest. Vzz is the tensor's principal value of largest size. A coupling is the size of eQVzz/h, for the isotope's tabulated quadrupole moment Q (Stone, IAEA, INDC(NDS)-0833, 2021).", "Spin–orbit coupling is left out, which can move the gradients at and beside Pt. In our tests it moved some heavy elements' by next to nothing, and Bi's in Bi₂Se₃ by over half.", "We haven't compared a gradient at Pt with measurement, so the known error doesn't cover it."], "caution": "Some of these results are doubtful; see the notes after them.", "structure": {"cell": {"a": 5.341, "c": 4.231}, "sites": [["Y", "1a", 0, 0, 0], ["Pt", "2c", "1/3", "2/3", 0], ["Ga", "3g", 0.5, 0, 0.5]], "relaxed_in": "r²SCAN", "starting_structure": "a calculated one from the Alexandria database"}, "values": {"sites": {"Y": {"Vzz_1e21_V_per_m2": 8.7, "asymmetry": 0.0}, "Pt": {"Vzz_1e21_V_per_m2": -2.53, "asymmetry": 0.0, "Vzz_axis": "along c"}, "Ga": {"Vzz_1e21_V_per_m2": -7.74, "asymmetry": 0.35, "isotope": "69Ga", "quadrupole_coupling_size_MHz": 32.0, "highest_NQR_line_MHz": 16.3}}}, "ground_state": {"method": "r²SCAN", "program": "dft", "energy_above_hull_meV_per_atom": 84, "magnetic_order": "none"}, "notes_on_the_results": {"notes": ["By Löwdin's projections in the DFT code, Pt's d orbitals hold 9.03 electrons, and dxy + dx²−y² − (dxz + dyz)/2 − dz² is +0.11, with z along the axis of Vzz. These counts move charge from anions to cations, so they compare only between sites with like neighbours, and to about 0.03 electron. A positive imbalance makes Vzz more positive, but uneven p orbitals, which aren't counted, often outweigh it.", "The gradient at Pt is what is left of large parts that cancel.", "At Y and Ga, a coarser mesh of k-points may change the gradient by up to a quarter, or by 0.04 × 10²¹ V/m² where it is small."]}, "run_times": {"this_property": ["r²SCAN single point with electric field gradients (6 atoms, 4,275 k-points): 50 s on 4 vCPUs (Intel Xeon).", "r²SCAN single point with electric field gradients on a coarser k-mesh as a check (6 atoms, 2,160 k-points): 12 s on 4 vCPUs (Intel Xeon).", "r²SCAN single point (6 atoms, 972 k-points): 14 s on 4 vCPUs (Intel Xeon).", "Together these used 5.1 vCPU-minutes."]}}